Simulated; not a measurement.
{"formula": "La3AgGeSe7", "space_group": "P6_3", "property": "refractive index and optical absorption", "method": {"name": "r²SCAN+rVV10 by independent particles, moved to HSE06's gap, without excitons, local fields, phonons or spin–orbit coupling", "program": "dft", "known_error": "In our tests on 54 crystals with direct gaps over 1.2 eV, it missed the refractive index measured below the gap by 3% on average, while Abbe numbers were about a quarter too high, and absorption near the edge was often only half the measured."}, "notes": ["r²SCAN+rVV10 misplaces the f levels of La, so the transitions from or to them are unreliable.", "The onsets share the error of HSE06's gap. In our tests on 80 compounds of Cu or Ag, HSE06 missed the measured gap by 0.35 eV on average, and was usually too narrow.", "Coordinates of k are in the reciprocal axes of the conventional cell.", "The remaining notes are on the crystal's structure and ground state.", "r²SCAN+rVV10 puts Cu's and Ag's filled d levels too high, so such a compound's gap is typically 0.6 to 1.1 eV too narrow, and can close."], "caution": "Some of these results are doubtful; see the notes after them.", "structure": {"cell": {"a": 10.834, "c": 6.123}, "sites": [["Ag", "2a", 0, 0, 0], ["La", "6c", 0.1283, 0.3578, 0.4533], ["Ge", "2b", "1/3", "2/3", 0.8664], ["Se", "2b", "1/3", "2/3", 0.246], ["Se", "6c", 0.0961, 0.268, 0.9687], ["Se", "6c", 0.1035, 0.5829, 0.7132]], "relaxed_in": "r²SCAN+rVV10", "starting_structure": "a guess, made by putting other elements into another crystal's structure, and relaxing or resizing it with learned potentials"}, "values": {"refractive_index_at_long_wavelengths": 2.77, "electronic_permittivity": 7.67, "refractive_index_at_589_nm": 3.04, "refractive_index_at_589_nm_by_polarisation": {"across c": 3.05, "along c": 3.01}, "birefringence_at_long_wavelengths": 0.029, "birefringence_at_589_nm": 0.039, "abbe_number": null, "onset_of_direct_absorption_at_1_per_μm_eV": 2.62, "onset_above_band_gap_eV": 0.37, "onset_of_direct_absorption_at_10_per_μm_eV": 2.93, "direct_absorption_at_589_nm_per_μm": 0, "efficiency_of_an_ideal_solar_cell_0.5_μm_thick_by_direct_absorption_percent": 9.5}, "ground_state": {"method": "r²SCAN+rVV10", "program": "dft", "energy_above_hull_meV_per_atom": 0, "magnetic_order": "none"}, "notes_on_the_results": {"notes": ["Every transition is moved up by 0.55 eV, which makes the least direct gap 2.29 eV, as in HSE06. The band gap in HSE06 is 2.25 eV, and without phonons nothing is absorbed between the two.", "The transition across r²SCAN+rVV10's least direct gap, at a point near k = (0, 0, 0.33), is forbidden or nearly so: its Kane energy 2|p|²/m is under 0.01 eV. The first transition at that point whose mean Kane energy is 1 eV or more lies 1.56 eV higher.", "Direct absorption that is under 1 per μm, but can still matter in a thick piece, begins at the least direct gap of 2.29 eV.", "Some polarisation reaches 1 per μm at 2.59 eV, and at 2.68 eV all of them do, a spread of 0.10 eV. By axis, it is first reached at 2.59 eV across c and 2.68 eV along c.", "Up to 9 eV, the mean ε₂, smoothed by 0.1 eV, has a peak of 11 at 5.6 eV.", "The mean index rises by 0.3166 from 656 to 486 nm, for an Abbe number of 6.4, which doesn't count, since the crystal absorbs at or near those wavelengths.", "Sunlight (AM1.5G) offers 9.8 mA/cm² above the band gap of 2.25 eV, of which a film 500 nm thick on a mirror, with no reflection at its front, absorbs 5.3. With only the radiative loss of a perfect absorber with that gap, a film's efficiency would be 9.5%.", "Spin–orbit coupling, which is left out, narrows the least direct gap by 0.11 eV, and may move the onsets by as much."]}, "run_times": {"this_property": ["HSE06 single point with band energies (24 atoms, 36 k-points, bands at 7 k-points): 3.2 min on 32 vCPUs (AMD EPYC).", "r²SCAN+rVV10 single point with independent-particle optics (24 atoms, 45 k-points, 362 bands, k·p interpolation between the k-points): 4.8 min on 4 vCPUs (AMD EPYC).", "r²SCAN+rVV10 single point with independent-particle optics (24 atoms, 45 k-points, 1 k-point for the optics, 115 empty bands): 46 s on 16 vCPUs (AMD EPYC).", "Together these used 2.2 vCPU-hours."]}}